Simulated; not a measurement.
{"formula": "Sc6Ag5Zn", "space_group": "Cmmm", "property": "optical response and colour of a metal", "method": {"name": "r²SCAN", "program": "dft", "known_error": "In our tests on 21 metals, its reflectance near 633 nm missed the measured one by 4 percentage points in the median, but by 19 to 28 in copper, TiN and AuAl₂, and in an earlier test by 38 in VN."}, "notes": ["The spectrum is that of independent particles, without local fields or spin–orbit coupling. The free electrons' damping isn't calculated, but taken as 0.1 eV. The transitions between bands are smeared by 0.1 eV, and their lifetimes, which would smooth peaks and dips, are left out.", "A reflectance is a flat surface's at normal incidence, and the colour is that of its mirror reflection in daylight. They and ε are means over polarisations. The film is free-standing and has that mean ε, and the sunlight is AM1.5G. The sphere is far smaller than the wavelength, and a value for a range is a mean over photon energy. The dip is the lowest clear local minimum from 390 to 750 nm, and its place is only rough.", "r²SCAN puts the filled d bands of Ag too high, so any transitions from them begin too low, in a true metal by some tenths of an eV.", "The lowest plasmon is taken as the first energy at which ε₁ rises through zero with an ε₂ under 2, or under 5 if that zero is sharp. The strongest peak of energy loss can lie far higher. Over 8 eV ε₁ often grazes zero, so the plasmon can be many eV wide, and another zero could have counted. Its energy hasn't been tested against measurement."], "values": {"unscreened_plasma_energy_of_free_electrons_eV": 4.25, "least_unscreened_plasma_energy_over_polarisations_eV": 4.13, "polarisation_of_plasmon_and_onset": "none, as they are those of the mean ε", "lowest_plasmon_eV": 11.38, "interband_onset_eV": null, "reflectance_percent": {"450 nm": 39, "550 nm": 34, "633 nm": 44, "650 nm": 46}, "permittivity_at_633_nm": {"ε1": -1.9, "ε2": 7.5}, "dip_in_reflectance": {"wavelength_nm": 540, "reflectance_percent": 34}, "interband_ε2": {"0.5 eV": 64, "0.75 eV": 20, "1 eV": 9.2, "1.25 eV": 10, "1.5 eV": 8.7, "2 eV": 7.1, "3 eV": 8.2, "5 eV": 6.7}, "plasmonic_quality_−ε1/ε2_at_633_nm": 0.26, "colour_CIELAB": {"L*": 67, "a*": 8, "b*": -3, "C*": 8}, "sunlight_absorbed_by_an_opaque_piece_percent": 43, "daylight_through_a_10_nm_film_percent": 49, "width_of_hyperbolic_range_eV": 0.0, "absorption_of_a_small_sphere_in_water_um2_per_um3": {"400 to 700 nm": 26, "700 to 1350 nm": 11}, "mean_interband_ε2_from_800_to_2500_nm": 18}, "structure": {"cell": {"a": 4.807, "b": 14.421, "c": 6.82}, "sites": [["Sc", "4k", 0, 0, 0.253], ["Sc", "8n", 0, 0.3346, 0.2519], ["Ag", "2b", 0.5, 0, 0], ["Ag", "4i", 0, 0.1681, 0], ["Ag", "4j", 0, 0.1648, 0.5], ["Zn", "2c", 0.5, 0, 0.5]], "relaxed_in": "r²SCAN", "starting_structure": "a guess, made by putting other elements into another crystal's structure, and relaxing or resizing it with learned potentials"}, "ground_state": {"method": "r²SCAN", "program": "dft", "energy_above_hull_meV_per_atom": 2, "magnetic_order": "none"}, "notes_on_the_results": {"notes": ["The free electrons' plasma energy is 4.25 eV (4.3 along a, 4.1 along b and 4.3 along c). The mean ε₁ first rises through zero at 2.13 eV, but with an ε₂ of 7.0 that is too damped to count as a plasmon. The lowest zero that is sharp, or has little loss, is the plasmon at 11.38 eV.", "Up to 8 eV, the mean ε₂ of the transitions between bands has local peaks of 9.4 at 2.6 eV and 10 at 5.8 eV. It is already over 1 at 0.3 eV, the lowest energy that is looked at, so no onset is given. A clear window, in which it stays under 1 just above the plasmon, is looked for only where the plasmon lies under 5 eV.", "Between 0.5 and 5 eV, a small sphere of it in water absorbs with its most prominent peak at 3.96 eV, where its cross-section for each volume is 57 μm² per μm³ and ε is −0.16 + 5.0i. The sphere's plasmon needs ε₁ near −3.5 and a small ε₂.", "From 5.98 eV to 6.27 eV, ε₁ is negative for one polarisation and positive for another, and that is the widest of several such stretches. But to count as hyperbolic it has to be larger in size than ε₂ in both, and no such range is 0.05 eV wide. Within that stretch it comes nearest at 6.08 eV, where ε is 1.2 + 7.8i along a, −0.29 + 7.8i along b and −1.1 + 8.5i along c."]}, "run_times": {"this_property": ["r²SCAN single point with independent-particle optics (12 atoms, 270 k-points, 135-point k-mesh for the optics, 188 bands, k·p interpolation between the k-points): 2.2 min on 4 vCPUs (AMD EPYC)."]}}